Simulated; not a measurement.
{"formula": "Ti8NiSn2", "space_group": "Cm", "property": "orbital make-up of the electronic states", "method": {"name": "r²SCAN, with Löwdin's projections of the states", "program": "our DFT code", "known_error": "In our tests on 61 crystals, our DFT code and VASP agreed within 0.05 eV on a centre and 1 point on a share nine times in ten, but another choice of orbitals often changes a share by 10 to 60% of itself, and typically moves a centre by 0.1 eV, or by 0.3 for an early metal's d and 0.7 for a metal's p."}, "notes": ["Our DFT code projects the states on free atoms' orbitals, made orthogonal by Löwdin's method, and our own script averages over energy, so counts and shares are approximate.", "A shell's centre is the mean energy of the middle 80% of its filled states, over all its element's atoms, and its marks are the means around their 10% and 90% points. Its count includes its share of the bonds, so a formally empty shell has one too.", "Energies are from the Fermi level, and states are counted down to −12 eV, or −17 for Ti 3d, Sn 5s and Sn 5p. A shell may have gaps between its marks, so its centre is a mean and needn't be a level. Weight in a distant band can pull a mark far out, and the centre too.", "Densities of states are of both spins, and are converged to about 5%, except beside narrow peaks and in dips. Those at the Fermi level are averaged over about 0.1 eV, so beside a steep edge they take in its tail.", "The rest of the states lies in shells that aren't named, such as most elements' outer s, or in no orbital, as between the atoms. Most metals' empty p shells aren't projected on, so their neighbours' counts and shares take in part of that weight.", "These states are calculated without spin–orbit coupling, which would split Sn 5p.", "The remaining notes are on the crystal's structure and ground state.", "r²SCAN can give a metal moments that are too large, or that the real one lacks, and can choose the wrong order."], "caution": "The crystal's structure or ground state is in some doubt; see the notes after the results.", "values": {"filled_shells": {"Ti 3d": {"electrons_per_atom": 2.9, "centre_eV": -1.32, "lower_mark_eV": -3.3, "upper_mark_eV": -0.3}, "Ni 3d": {"electrons_per_atom": 8.8, "centre_eV": -2.28, "lower_mark_eV": -3.0, "upper_mark_eV": -1.0}, "Sn 5s": {"electrons_per_atom": 1.4, "centre_eV": -8.24, "lower_mark_eV": -9.0, "upper_mark_eV": -5.0}, "Sn 5p": {"electrons_per_atom": 3.3, "centre_eV": -3.13, "lower_mark_eV": -4.8, "upper_mark_eV": -1.1}}, "states_at_the_fermi_level_per_eV_per_atom": 0.48, "mean_states_per_eV_per_atom_in_ranges_from_the_fermi_level": {"−1.5 to 0 eV": 1.21, "−0.3 to 0 eV": 0.75, "0 to 0.3 eV": 0.7, "0 to 1.5 eV": 1.06}, "shares_at_the_fermi_level_percent": {"Ti 3d": 82, "Ni 3d": 5, "Sn 5p": 3, "the rest": 9}, "states_at_the_fermi_level_per_eV_per_atom_of_its_element": {"Ti 3d": 0.54, "Ni 3d": 0.28, "Sn 5s": 0.011, "Sn 5p": 0.09}}, "structure": {"cell": {"a": 15.105, "b": 4.66, "c": 5.401, "beta": 91.28}, "sites": [["Ti", "2a", 0, 0, 0], ["Ti", "2a", 0.0671, 0, 0.5504], ["Ti", "2a", 0.1838, 0, 0.0928], ["Ti", "2a", 0.373, 0, 0.1449], ["Ti", "2a", 0.457, 0, 0.6931], ["Ti", "2a", 0.6463, 0, 0.7693], ["Ti", "2a", 0.7594, 0, 0.3103], ["Ti", "2a", 0.8352, 0, 0.8444], ["Ni", "2a", 0.9127, 0, 0.3703], ["Sn", "2a", 0.2611, 0, 0.6163], ["Sn", "2a", 0.5678, 0, 0.2425]], "relaxed_in": "r²SCAN", "starting_structure": "a calculated one from the Alexandria database"}, "ground_state": {"method": "r²SCAN", "program": "our DFT code", "energy_above_hull_meV_per_atom": 67, "magnetic_order": "ferrimagnetic", "kind_of_order_is_decided_in_this_method": false}, "notes_on_the_results": {"notes": ["Within 1.5 eV of the Fermi level the density of states, per eV and atom and averaged over about 0.1 eV, is highest (1.49) at −0.90 eV. It stays above half of that from −1.48 to −0.12 eV. Within 1.5 eV of the Fermi level it is lowest (0.48) at the Fermi level.", "The remaining notes are on the crystal's structure and ground state.", "The crystal's relaxation began in space group C2/m with 11 atoms in the primitive cell, and didn't keep that symmetry.", "The magnetic order is undecided, since the lowest states are too close to rank with confidence."]}, "run_times": {"this_property": ["Our DFT code, r²SCAN single point with density of states (11 atoms, 448 k-points, 2,700-point k-mesh for the density of states, spin-polarised): 12 min on 16 vCPUs (Intel Xeon)."]}}